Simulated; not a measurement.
{"formula": "ErAsO4", "space_group": "I4_1/amd", "property": "refractive index and optical absorption", "method": {"name": "r²SCAN by independent particles, moved to HSE06's gap, without excitons, local fields, phonons or spin–orbit coupling", "program": "our DFT code", "known_error": "We have no test with 4f electrons held in the core, and in our tests on 54 other crystals with direct gaps over 1.2 eV, it missed the refractive index measured below the gap by 3% on average."}, "notes": ["The 4f electrons of Er are held in the core, so every transition from or to them is missing, and the real crystal can absorb light below these onsets.", "The onsets share the error of HSE06's gap. In our tests on 19 crystals other than halides to which it gave over 6 eV, HSE06 missed the measured gap, mostly an edge of absorption, by 0.65 eV on average, and was usually too narrow.", "The remaining notes are on the crystal's structure and ground state.", "Er is calculated as trivalent, with its 4f electrons held in the core, so their moment and levels are left out. Its PAW file is pslibrary's, regenerated with an added f projector that was set by agreement with VASP.", "The gap in r²SCAN is usually too narrow, but the 4f levels that are left out, above all Pr's and Tb's, can really lie inside a wide gap, and make the real one narrower still."], "caution": "The crystal's structure or ground state is in some doubt; see the notes after the results.", "structure": {"origin_choice": 2, "cell": {"a": 6.998, "c": 6.246}, "sites": [["Er", "4a", 0, 0.75, 0.125], ["As", "4b", 0, 0.25, 0.375], ["O", "16h", 0, 0.0676, 0.1987]], "relaxed_in": "r²SCAN", "starting_structure": "a calculated one from the Materials Project"}, "values": {"refractive_index_at_long_wavelengths": 1.79, "electronic_permittivity": 3.21, "refractive_index_at_589_nm": 1.81, "refractive_index_at_589_nm_by_polarisation": {"across c": 1.78, "along c": 1.88}, "birefringence_at_long_wavelengths": 0.093, "birefringence_at_589_nm": 0.097, "abbe_number": 59, "onset_of_direct_absorption_at_1_per_μm_eV": 6.41, "onset_above_band_gap_eV": 0.35, "onset_of_direct_absorption_at_10_per_μm_eV": 7.23, "direct_absorption_at_589_nm_per_μm": 0, "efficiency_of_an_ideal_solar_cell_0.5_μm_thick_by_direct_absorption_percent": 0.0}, "ground_state": {"method": "r²SCAN", "program": "our DFT code", "energy_above_hull_meV_per_atom": 0, "magnetic_order_without_4f_moments": "none"}, "notes_on_the_results": {"notes": ["Every transition is moved up by 1.25 eV, which makes the least direct gap 6.06 eV, as in HSE06. That is also its band gap.", "The transition across r²SCAN's least direct gap, at Γ, is forbidden or nearly so: its Kane energy 2|p|²/m is under 0.01 eV. The first transition at that point whose mean Kane energy is 1 eV or more lies 0.34 eV higher.", "Direct absorption that is under 1 per μm, but can still matter in a thick piece, begins at the least direct gap of 6.06 eV.", "Some polarisation reaches 1 per μm at 6.40 eV, and at 6.52 eV all of them do, a spread of 0.12 eV. By axis, it is first reached at 6.40 eV across c and 6.52 eV along c.", "Up to 13 eV, the mean ε₂, smoothed by 0.1 eV, has peaks of 4.9 at 9.9 eV, 4.7 at 10.4 eV and 4.4 at 12.0 eV.", "The remaining notes are on the crystal's structure and ground state.", "Learned potentials relaxed some other structures of this formula and put them higher, and DFT didn't calculate them, so one may still be lower."]}, "run_times": {"this_property": ["Our DFT code, HSE06 single point with band energies (12 atoms, 32 k-points, bands at 2 k-points): 30 s on 16 vCPUs (Intel Xeon).", "Our DFT code, r²SCAN single point with independent-particle optics (12 atoms, 5×5×5 k-mesh, 95 bands, k·p interpolation between the k-points): 53 s on 4 vCPUs (Intel Xeon).", "Our DFT code, r²SCAN single point with independent-particle optics (12 atoms, 5×5×5 k-mesh, 1 k-point for the optics, 33 empty bands): 14 s on 4 vCPUs (Intel Xeon).", "Together these used 12 vCPU-minutes."]}}